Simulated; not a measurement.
{"formula": "C14H8Cl4K2O5", "space_group": "C2/c", "property": "band gap under pressure", "method": {"name": "r²SCAN+rVV10, from cells of slightly less and more volume with the shape and atoms relaxed, at 0 K", "program": "dft", "known_error": "In our tests of r²SCAN on nine mostly stiff crystals without moments, the gap's dE/d ln V was on average 1.0 eV from the measured one and its dE/dP 7 meV per GPa, though a soft crystal's error per GPa can be many times that."}, "notes": ["Its molecules, chains or layers are only weakly bound to one another, so the modulus, and any slope per GPa, is rough.", "The remaining notes are on the crystal's structure and ground state.", "The gap in r²SCAN+rVV10 is typically 20 to 30% too narrow, by our tests."], "caution": "Some of these results are doubtful; see the notes after them.", "structure": {"cell": {"a": 31.511, "b": 4.124, "c": 12.873, "beta": 94.52}, "sites": [["K", "8f", 0.0325, 0.2235, 0.3938], ["H", "8f", 0.0219, 0.3519, 0.7247], ["H", "8f", 0.1129, 0.057, 0.7583], ["H", "8f", 0.187, 0.2615, 0.7707], ["H", "8f", 0.2066, 0.2095, 0.9809], ["C", "8f", 0.071, 0.2874, 0.1127], ["C", "8f", 0.1168, 0.1814, 0.1124], ["C", "8f", 0.1336, -0.0001, 0.6976], ["C", "8f", 0.1439, 0.2496, 0.0346], ["C", "8f", 0.175, 0.1142, 0.7053], ["C", "8f", 0.186, 0.1466, 0.0412], ["C", "8f", 0.2009, 0.0373, 0.6265], ["O", "4e", 0, 0.792, 0.25], ["O", "8f", 0.0475, 0.2779, 0.029], ["O", "8f", 0.0591, 0.3701, 0.2002], ["Cl", "8f", 0.1273, 0.4753, 0.9243], ["Cl", "8f", 0.2469, 0.3258, 0.3651]], "relaxed_in": "r²SCAN+rVV10", "starting_structure": "a measured one from the Crystallography Open Database"}, "values": {"gap_slope_with_pressure_meV_per_GPa": null, "gap_slope_with_log_volume_eV": null, "least_direct_gap_slope_with_log_volume_eV": 0.19, "hydrostatic_bulk_modulus_GPa": 16.5}, "ground_state": {"method": "r²SCAN+rVV10", "program": "dft", "energy_above_hull_meV_per_atom": 253, "band_gap_eV": 3.82, "magnetic_order": "none"}, "notes_on_the_results": {"notes": ["With 2% less and more volume (steps of 0.02 in ln V), and the shape and atoms relaxed, the pressure changes by +0.35 and −0.31 GPa, which is a bulk modulus of 16.5 GPa. Each 1% of volume changes a by −0.03%, b by 1.08% and c by −0.05%, and the angles too.", "The r²SCAN+rVV10 gap changes by +10 meV when squeezed and by −1 meV when stretched. Those make no single slope. The squeezed side alone gives a dE/d ln V of −0.52 eV and the stretched side −0.03, and neither counts as a result.", "The least direct gap changes by −3 meV when squeezed and by +5 meV when stretched, so its dE/d ln V is 0.19 eV and its dE/dP is −11.6 meV per GPa.", "A slope of under 1 eV in the volume is within the method's error, so even its sign is unsure."]}, "run_times": {"this_property": ["r²SCAN+rVV10 relaxation in a fixed cell, 9 runs (66 atoms, 60 k-points): from 37 s (4 steps) to 1.9 min (7 steps) on 16 vCPUs, summing to 12 min.", "r²SCAN+rVV10 single point with band energies, 3 runs (66 atoms, 20 k-points, bands at 27 k-points): 20 to 69 s each on 16 vCPUs, summing to 2.4 min.", "Together these used 3.8 vCPU-hours."]}}